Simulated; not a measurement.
{"formula": "CaMo2O4", "space_group": "Pmmn", "property": "Bader charges", "method": {"name": "r²SCAN+U (U = 2.7 eV on Mo), with Bader's analysis of the density", "program": "our DFT code", "known_error": "In our tests on over 100 crystals, our DFT code's and VASP's mean charges of an element differed by 0.01 e in the median, and by about 0.3 e at most, in perchlorates, where our DFT code's match a calculation with all the electrons."}, "notes": ["A Bader charge is not an oxidation state: in a salt it's usually smaller, and in an alloy it also counts how the atoms share the space.", "Our own script averages the atoms' charges, and gives any maximum of the density on a bond between two like atoms of a non-metal or metalloid to those atoms.", "The remaining notes are on the crystal's structure and ground state.", "The gap in r²SCAN+U may be too narrow, but a U on Mo or W can also open a gap in a crystal that is really a metal.", "r²SCAN+U can choose the wrong magnetic order, or give one to a crystal that really has none."], "caution": "The crystal's structure or ground state is in some doubt; see the notes after the results.", "values": {"mean_charges_e": {"Ca": 1.61, "Mo": 1.86, "O": -1.33}, "mean_basin_volumes_Å3": {"Ca": 12.9, "Mo": 12.2, "O": 14.2}}, "structure": {"origin_choice": 2, "cell": {"a": 6.117, "b": 11.341, "c": 5.422}, "sites": [["Ca", "2a", 0.25, 0.25, 0.1504], ["Ca", "2b", 0.25, 0.75, 0.4701], ["Mo", "4c", 0, 0, 0], ["Mo", "4e", 0.25, 0.0117, 0.5161], ["O", "4e", 0.25, 0.1083, 0.8502], ["O", "4e", 0.25, 0.593, 0.1949], ["O", "8g", 0.0035, 0.6078, 0.6686]], "relaxed_in": "r²SCAN+U (U = 2.7 eV on Mo)", "starting_structure": "a calculated one from the Materials Project"}, "ground_state": {"method": "r²SCAN+U", "program": "our DFT code", "energy_above_hull_meV_per_atom": 60, "magnetic_order": "antiferromagnetic"}, "notes_on_the_results": {"notes": ["The remaining notes are on the crystal's structure and ground state.", "The crystal lies 60 meV per atom above another structure of this formula, one from the Materials Project in space group Pnma.", "In its magnetic order, a distortion shifts atoms by up to 0.09 Å, which is averaged out in the structure that is given.", "A U works against bonds between atoms of Mo or W, and favours moments in their place: in our tests with r²SCAN, it removed the pairs of MoO₂'s measured structure, and took the real La₂Mo₂O₇ from 9 to 67 meV per atom above the hull. Here such atoms have moments and lie near enough to bond, so those moments, the structure and any gap may be false, and the crystal may seem more stable than it is."]}, "run_times": {"this_property": ["Our DFT code, r²SCAN+U single point with Bader charges (28 atoms, 96 k-points, spin-polarised): 94 s on 16 vCPUs (AMD EPYC)."]}}